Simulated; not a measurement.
{"formula": "Dy2O3", "space_group": "Ia-3", "property": "point defect", "of": {"defect": "As on Dy's site", "site": ["Dy", "8a", 0, 0, 0]}, "method": {"name": "HSE06 supercell at one k-point, with the atoms relaxed from where r²SCAN left them after a search in PBEsol, and corrected for its size, with r²SCAN's changes of energy in a larger supercell of 160 atoms", "program": "VASP 6.6.1, with our DFT code for the band gap and the permittivities, and pydefect 0.10.1 for the correction", "known_error": "This sort of defect wasn't checked systematically, but donors' levels deeper than 0.1 eV were 0.3 eV from measured ones on average, and anion vacancies' 0.5 eV; those tests had no larger supercell and no relaxation in the hybrid. This method failed a later check on impurities of many sorts, though it would have passed without the cases in Ge. It missed 11 of 52 measured levels, and we allowed at most a fifth. With each missed one put at a band edge, it was off by 17% of the gap on average, and a guess of mid-gap by 24%. That leaves out 54 more, which it hadn't settled or hadn't been run for. Of the 33 in hosts other than Ge it missed 2, and was off by 9%, against that guess's 24%."}, "notes": ["Only the nearest neighbours are listed, so longer bonds may be left out. An element's sites are numbered in the order in which the structure lists them.", "The remaining notes are on the crystal's structure and ground state.", "Dy is calculated as trivalent, with its 4f electrons held in the core, so their moment and levels are left out. Its PAW file is pslibrary's, regenerated with an added f projector that was set by agreement with VASP.", "The gap in r²SCAN is usually too narrow, but the 4f levels that are left out, above all Pr's and Tb's, can really lie inside a wide gap, and make the real one narrower still."], "caution": "Some of these results are doubtful; see the notes after them.", "values": {"host_band_gap_eV": 5.48, "stable_charges": [2, 0, -2], "transition_levels": [{"charges": "+2/0", "above_valence_band_eV": 2.42, "below_conduction_band_eV": 3.07}, {"charges": "0/-2", "above_valence_band_eV": 4.38, "below_conduction_band_eV": 1.1}]}, "structure": {"cell": {"a": 10.598}, "sites": [["Dy", "8a", 0, 0, 0], ["Dy", "24d", 0.2825, 0, 0.25], ["O", "48e", 0.0986, 0.141, 0.6295]], "relaxed_in": "r²SCAN", "starting_structure": "a calculated one from the Materials Project"}, "ground_state": {"method": "r²SCAN", "program": "our DFT code", "energy_above_hull_meV_per_atom": 0, "magnetic_order_without_4f_moments": "none"}, "notes_on_the_results": {"notes": ["Charges from +2 to −2 were calculated, in a supercell of 80 atoms whose images lie 10.6 Å apart. There, at one mean-value k-point, away from Γ, VASP relaxed 32 defect structures with PBEsol, and then, with r²SCAN, the best at each charge that the defect held. A relaxation stops, often at its first step in the second functional, once it is predicted to gain under 4 meV more in the first or 8 meV in the second, and that gain is counted. One that runs out of steps may have up to 50 meV left. The size correction (after Kumagai and Oba) uses a static permittivity of 12.8. Each of two sites of Dy had its own search through the charges. The numbers here are for the site Dy1, on which the defect costs least in r²SCAN, to within 0.05 eV, at a charge of 0.", "VASP then relaxed the perfect cell and five of the defect's structures in HSE06, on the same lattice. The perfect cell's atoms moved by up to 0.01 Å, which gained 0.01 eV, and the defect's structures were given the same moves beforehand. The valence-band top is the perfect cell's highest level, moved by r²SCAN's step from its k-point to the true top, and the gap of 5.5 eV is HSE06's by our DFT code. The 4f electrons of Dy are held in the core, so any band edge, level or trapping that they would bring is left out.", "With r²SCAN, VASP also relaxed the states that are stable or nearly so in a larger supercell, of 160 atoms whose images lie 15.0 Å apart, and corrected them likewise. That changed their energies by −0.05 eV at +2, −0.07 eV at +1, +0.03 eV at 0, −0.01 eV at −1 and −0.05 eV at −2. HSE06 wasn't run in that cell, and its energies at those charges are given the same changes.", "As the Fermi level rises through the gap, the defect's charge goes from +2 to 0, then −2. (+2/0) lies 2.42 eV above the valence-band top and 3.07 eV below the conduction-band bottom. It takes more than one electron at once (negative U), and there the charge +1 lies 0.61 eV higher. (0/−2) lies 4.38 eV above the valence-band top and 1.10 eV below the conduction-band bottom. It takes more than one electron at once (negative U), and there the charge −1 lies 0.52 eV higher.", "Counting from the valence-band top, the study from r²SCAN's energies, in the same gap, has (+2/0) at 2.43 eV; (0/−2) at 4.33 eV.", "At a charge of +2, it has 6 O at 1.91 Å, where Dy had 6 O at 2.28 Å. At a charge of 0, it has 3 O at 1.87 Å, where Dy had 6 O at 2.28 Å (of which 3 O are now 2.79 to 2.88 Å away), and lies 0.4 Å off the site. At a charge of −2, it has 3 O at 2.12 to 2.17 Å, where Dy had 6 O at 2.28 Å (of which 3 O are now 3.20 Å away), and lies 1.0 Å off the site.", "The defect's own relaxation in HSE06 gained 0.02 eV at +2, 0.12 eV at +1, 0.03 eV at 0, 0.01 eV at −1 and 0.01 eV at −2.", "The levels on the other site are only for information, and are from r²SCAN's energies in the first supercell, counted from HSE06's valence-band top. On Dy2 it costs 0.09 eV more in mid-gap, and has (+2/0) at 2.28 eV.", "HSE06 often makes so wide a gap too narrow, by a few tenths of an eV or, in the widest, by over 2 eV, so levels may lie further from one edge or both than is given, and one just inside the true gap may be missed.", "The functionals r²SCAN, HSE06 and DD-RSH-CAM agree that this defect can turn positive (a donor level) or negative (an acceptor level), and that it is stable at a charge of +2, 0 and −2. A level counts here however deep it is, and needn't dope the crystal. Of the levels that can be compared, (+2/0) differs most: r²SCAN, HSE06 and DD-RSH-CAM put it 44%, 44% and 48% of the way up their gaps, and differ by 4% of the gap. These results aren't independent: each hybrid starts from r²SCAN's structures and spins and tries no other charge, and r²SCAN takes HSE06's band edges.", "The remaining notes are on the crystal's structure and ground state.", "Only estimates put some other structures of this formula higher, so one may still be lower. They rest partly on a stored DFT result in VASP's r²SCAN+rVV10, shifted by a fit to the scale of our DFT code's r²SCAN, and partly on a structure that a learned potential relaxed, and DFT didn't."]}, "run_times": {"this_property": ["Our DFT code, r²SCAN single point (40 atoms, 3×3×3 k-mesh): 10 s on 4 vCPUs (AMD EPYC).", "Our DFT code, HSE06 single point with band energies (40 atoms, 2×2×2 k-mesh, bands at 2 k-points): 2.6 min on 16 vCPUs (AMD EPYC).", "Our DFT code, r²SCAN single point with band energies (40 atoms, 32 k-points, bands at 4 k-points): 18 s on 4 vCPUs (AMD EPYC).", "Our DFT code, r²SCAN DFPT Γ-point phonons, permittivity and Born charges with their ground state (40 atoms, 3×3×3 k-mesh): 9.3 min on 16 vCPUs (AMD EPYC).", "pydefect, finite-size charge corrections, 33 runs: 2 to 4 s each on 4 vCPUs (AMD EPYC), summing to 87 s.", "Its runs, timed or not, include those on the perfect crystal, and the semilocal search for the defect's structures."]}}